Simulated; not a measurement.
{"material": "amorphous B₀.₉Nb₀.₁O₁.₆ on GaN", "family": "amorphous insulators on GaN and silicon carbide", "design": {"channel": "GaN", "host": "B", "guest": "Nb", "share": 0.1, "nitrogen": 0}, "what": "one periodic stack of amorphous B₀.₉Nb₀.₁O₁.₆ and GaN(0001), with two interfaces", "formula": "Ga120Nb5B45H18N120O89", "method": "Quenched from the melt with the learned potential PET-MAD, and partly relaxed in r²SCAN with the channel's inner planes held. The barriers use this stack's line-up, HSE06 edges for the channel, and dielectric-dependent PBE0 edges for the vibrating glass. The channel is two mirrored halves, whose backs are capped with hydrogen and face each other across a gap.", "check_against_measurements": {"summary": "Barriers for holes were compared with 18 photoemission values from three groups, mostly of simple oxides on GaN. A change of insulator within one group's values was 0.63 eV off, against 1.03 eV for predicting no change, but among the metal oxides alone it was hardly better than predicting no change. Barriers for electrons failed the same check (1.6 eV off, no better than no change), and oxynitrides, the interface's own dipole and the other properties are unchecked.", "properties": {"barrier for holes": {"bar": "missed, with an error in a change of 0.63 eV, where 0.5 was allowed and predicting no change gives 1.03", "least_change_taken_as_resolved": "0.65 eV"}}, "failed": {"barrier for electrons": "an error in a change of 1.63 eV, against a bar of 0.50 and 1.60 for predicting no change"}}, "known_limit": "Against 12 measured cases on GaN and SiC, ten of this method's conduction edges were within about 0.8 eV, as often high as low. MgO's was about 3 eV too low, and that of an oxide of Al and Ti 1.5 eV too high. So a change in the barrier for electrons between insulators was no better than predicting none.", "caveats": ["By our own rule, a cell is partly crystallised if its cations' strongest Bragg peak is over half a perfect crystal's. Glassy ones have 0.15 to 0.4 of it, and some lie between.", "The hybrid's gaps of these glasses can miss those of real films by about 2 eV either way. Silica's is 9.9 eV against a measured 8.9 (Afanas'ev and Stesmans, 2000), and MgO's barriers on GaN are 2.3 eV for holes and 0.1 for electrons, against a measured 1.2 and 2.8 (Supardan and colleagues, 2019)."], "quench_ps": 14.1, "partly_crystallised": false, "strongest_bragg_peak_of_the_cations": 0.144, "barriers_ev": {"electrons": 1.975, "holes": 2.835}, "r2scan_gap_at_one_k_point_ev": 2.423, "largest_force_left_ev_angstrom": 0.159, "structure_from_learned_potential": {"lattice_angstrom": [[9.567, 5.524, 0.0], [-9.567, 5.524, 0.0], [0.0, 0.0, 47.312]], "sites_fractional": [["Ga", 0.9981, 0.5047, 0.5938], ["Ga", 0.1734, 0.837, 0.5923], ["Ga", 0.995, 0.9868, 0.5959], ["Ga", 0.1609, 0.3232, 0.5941], ["Ga", 0.3183, 0.6532, 0.5939], ["Ga", 0.333, 0.1699, 0.5926], ["Ga", 0.4961, 0.4961, 0.5938], ["Ga", 0.6581, 0.8266, 0.5947], ["Ga", 0.4949, 0.996, 0.5925], ["Ga", 0.6669, 0.3316, 0.5911], ["Ga", 0.8323, 0.6652, 0.5883], ["Ga", 0.8357, 0.165, 0.5875], ["N", 0.1618, 0.6658, 0.5785], ["N", 0.3352, 0.0066, 0.5781], ["N", 0.1569, 0.1553, 0.58], ["N", 0.3267, 0.4902, 0.5799], ["N", 0.4899, 0.8235, 0.5807], ["N", 0.5031, 0.3349, 0.579], ["N", 0.664, 0.6662, 0.5789], ["N", 0.8319, 0.9948, 0.5807], ["N", 0.666, 0.1623, 0.5797], ["N", 0.8324, 0.497, 0.5781], ["N", 0.0034, 0.8314, 0.5786], ["N", 0.9983, 0.3366, 0.5795], ["Ga", 0.1662, 0.6668, 0.538], ["Ga", 0.3332, 0.0012, 0.5377], ["Ga", 0.1648, 0.1646, 0.5389], ["Ga", 0.3324, 0.4987, 0.5388], ["Ga", 0.4982, 0.8311, 0.539], ["Ga", 0.5, 0.334, 0.538], ["Ga", 0.6653, 0.6666, 0.538], ["Ga", 0.8338, 0.9975, 0.5384], ["Ga", 0.6654, 0.1658, 0.5376], ["Ga", 0.8343, 0.4995, 0.5374], ["Ga", 0.0019, 0.8345, 0.5379], ["Ga", 0.0016, 0.3357, 0.538], ["N", 0.0, 0.5, 0.5246], ["N", 0.1667, 0.8333, 0.5246], ["N", 0.0, 0.0, 0.5246], ["N", 0.1667, 0.3333, 0.5246], ["N", 0.3333, 0.6667, 0.5246], ["N", 0.3333, 0.1667, 0.5246], ["N", 0.5, 0.5, 0.5246], ["N", 0.6667, 0.8333, 0.5246], ["N", 0.5, 0.0, 0.5246], ["N", 0.6667, 0.3333, 0.5246], ["N", 0.8333, 0.6667, 0.5246], ["N", 0.8333, 0.1667, 0.5246], ["Ga", 0.0, 0.5, 0.4832], ["Ga", 0.1667, 0.8333, 0.4832], ["Ga", 0.0, 0.0, 0.4832], ["Ga", 0.1667, 0.3333, 0.4832], ["Ga", 0.3333, 0.6667, 0.4832], ["Ga", 0.3333, 0.1667, 0.4832], ["Ga", 0.5, 0.5, 0.4832], ["Ga", 0.6667, 0.8333, 0.4832], ["Ga", 0.5, 0.0, 0.4832], ["Ga", 0.6667, 0.3333, 0.4832], ["Ga", 0.8333, 0.6667, 0.4832], ["Ga", 0.8333, 0.1667, 0.4832], ["N", 0.1667, 0.6667, 0.4697], ["N", 0.3333, 1.0, 0.4697], ["N", 0.1667, 0.1667, 0.4697], ["N", 0.3333, 0.5, 0.4697], ["N", 0.5, 0.8333, 0.4697], ["N", 0.5, 0.3333, 0.4697], ["N", 0.6667, 0.6667, 0.4697], ["N", 0.8333, 1.0, 0.4697], ["N", 0.6667, 0.1667, 0.4697], ["N", 0.8333, 0.5, 0.4697], ["N", 0.0, 0.8333, 0.4697], ["N", 1.0, 0.3333, 0.4697], ["Ga", 0.1667, 0.6667, 0.4284], ["Ga", 0.3333, 1.0, 0.4284], ["Ga", 0.1667, 0.1667, 0.4284], ["Ga", 0.3333, 0.5, 0.4284], ["Ga", 0.5, 0.8333, 0.4284], ["Ga", 0.5, 0.3333, 0.4284], ["Ga", 0.6667, 0.6667, 0.4284], ["Ga", 0.8333, 1.0, 0.4284], ["Ga", 0.6667, 0.1667, 0.4284], ["Ga", 0.8333, 0.5, 0.4284], ["Ga", 0.0, 0.8333, 0.4284], ["Ga", 1.0, 0.3333, 0.4284], ["N", 0.0, 0.5, 0.4148], ["N", 0.1667, 0.8333, 0.4148], ["N", 0.0, 0.0, 0.4148], ["N", 0.1667, 0.3333, 0.4148], ["N", 0.3333, 0.6667, 0.4148], ["N", 0.3333, 0.1667, 0.4148], ["N", 0.5, 0.5, 0.4148], ["N", 0.6667, 0.8333, 0.4148], ["N", 0.5, 0.0, 0.4148], ["N", 0.6667, 0.3333, 0.4148], ["N", 0.8333, 0.6667, 0.4148], ["N", 0.8333, 0.1667, 0.4148], ["Ga", 0.0, 0.5, 0.3735], ["Ga", 0.1667, 0.8333, 0.3735], ["Ga", 0.0, 0.0, 0.3735], ["Ga", 0.1667, 0.3333, 0.3735], ["Ga", 0.3333, 0.6667, 0.3735], ["Ga", 0.3333, 0.1667, 0.3735], ["Ga", 0.5, 0.5, 0.3735], ["Ga", 0.6667, 0.8333, 0.3735], ["Ga", 0.5, 0.0, 0.3735], ["Ga", 0.6667, 0.3333, 0.3735], ["Ga", 0.8333, 0.6667, 0.3735], ["Ga", 0.8333, 0.1667, 0.3735], ["N", 0.1667, 0.6667, 0.3599], ["N", 0.3333, 1.0, 0.3599], ["N", 0.1667, 0.1667, 0.3599], ["N", 0.3333, 0.5, 0.3599], ["N", 0.5, 0.8333, 0.3599], ["N", 0.5, 0.3333, 0.3599], ["N", 0.6667, 0.6667, 0.3599], ["N", 0.8333, 1.0, 0.3599], ["N", 0.6667, 0.1667, 0.3599], ["N", 0.8333, 0.5, 0.3599], ["N", 0.0, 0.8333, 0.3599], ["N", 1.0, 0.3333, 0.3599], ["H", 0.3333, 1.0, 0.3384], ["H", 0.1667, 0.1667, 0.3384], ["H", 0.3333, 0.5, 0.3384], ["H", 0.5, 0.8333, 0.3384], ["H", 0.6667, 0.6667, 0.3384], ["H", 0.6667, 0.1667, 0.3384], ["H", 0.8333, 0.5, 0.3384], ["H", 0.0, 0.8333, 0.3384], ["H", 1.0, 0.3333, 0.3384], ["Ga", 0.9976, 0.4955, 0.999], ["Ga", 0.1628, 0.8288, 0.0016], ["Ga", 0.001, 0.0025, 0.0007], ["Ga", 0.1645, 0.3325, 0.0061], ["Ga", 0.3234, 0.6551, 0.9977], ["Ga", 0.3324, 0.1691, 0.0016], ["Ga", 0.5, 0.5052, 0.0012], ["Ga", 0.6657, 0.8363, 0.9988], ["Ga", 0.4894, 0.002, 0.9976], ["Ga", 0.671, 0.3358, 0.0002], ["Ga", 0.8342, 0.6719, 0.0008], ["Ga", 0.8304, 0.1609, 0.0008], ["N", 0.1622, 0.6602, 0.0136], ["N", 0.3272, 0.9999, 0.0144], ["N", 0.1675, 0.1662, 0.0154], ["N", 0.3332, 0.5003, 0.0156], ["N", 0.4903, 0.8313, 0.0104], ["N", 0.5031, 0.3363, 0.0122], ["N", 0.6668, 0.6713, 0.0138], ["N", 0.834, 0.998, 0.0145], ["N", 0.6609, 0.1646, 0.0126], ["N", 0.8343, 0.503, 0.0133], ["N", 0.0001, 0.8368, 0.0142], ["N", 0.9941, 0.3293, 0.0148], ["Ga", 0.1664, 0.6651, 0.0545], ["Ga", 0.3329, 0.9996, 0.0551], ["Ga", 0.1666, 0.1654, 0.0561], ["Ga", 0.3344, 0.5018, 0.0558], ["Ga", 0.4981, 0.8328, 0.0532], ["Ga", 0.5009, 0.3341, 0.0546], ["Ga", 0.6673, 0.6683, 0.0548], ["Ga", 0.8335, 0.9994, 0.0551], ["Ga", 0.6653, 0.1658, 0.0543], ["Ga", 0.8342, 0.5008, 0.0547], ["Ga", 0.0002, 0.8341, 0.0551], ["Ga", 0.998, 0.3329, 0.0556], ["N", 0.0, 0.5, 0.0684], ["N", 0.1667, 0.8333, 0.0684], ["N", 0.0, 0.0, 0.0684], ["N", 0.1667, 0.3333, 0.0684], ["N", 0.3333, 0.6667, 0.0684], ["N", 0.3333, 0.1667, 0.0684], ["N", 0.5, 0.5, 0.0684], ["N", 0.6667, 0.8333, 0.0684], ["N", 0.5, 0.0, 0.0684], ["N", 0.6667, 0.3333, 0.0684], ["N", 0.8333, 0.6667, 0.0684], ["N", 0.8333, 0.1667, 0.0684], ["Ga", 0.0, 0.5, 0.1098], ["Ga", 0.1667, 0.8333, 0.1098], ["Ga", 0.0, 0.0, 0.1098], ["Ga", 0.1667, 0.3333, 0.1098], ["Ga", 0.3333, 0.6667, 0.1098], ["Ga", 0.3333, 0.1667, 0.1098], ["Ga", 0.5, 0.5, 0.1098], ["Ga", 0.6667, 0.8333, 0.1098], ["Ga", 0.5, 0.0, 0.1098], ["Ga", 0.6667, 0.3333, 0.1098], ["Ga", 0.8333, 0.6667, 0.1098], ["Ga", 0.8333, 0.1667, 0.1098], ["N", 0.1667, 0.6667, 0.1233], ["N", 0.3333, 1.0, 0.1233], ["N", 0.1667, 0.1667, 0.1233], ["N", 0.3333, 0.5, 0.1233], ["N", 0.5, 0.8333, 0.1233], ["N", 0.5, 0.3333, 0.1233], ["N", 0.6667, 0.6667, 0.1233], ["N", 0.8333, 1.0, 0.1233], ["N", 0.6667, 0.1667, 0.1233], ["N", 0.8333, 0.5, 0.1233], ["N", 0.0, 0.8333, 0.1233], ["N", 1.0, 0.3333, 0.1233], ["Ga", 0.1667, 0.6667, 0.1647], ["Ga", 0.3333, 1.0, 0.1647], ["Ga", 0.1667, 0.1667, 0.1647], ["Ga", 0.3333, 0.5, 0.1647], ["Ga", 0.5, 0.8333, 0.1647], ["Ga", 0.5, 0.3333, 0.1647], ["Ga", 0.6667, 0.6667, 0.1647], ["Ga", 0.8333, 1.0, 0.1647], ["Ga", 0.6667, 0.1667, 0.1647], ["Ga", 0.8333, 0.5, 0.1647], ["Ga", 0.0, 0.8333, 0.1647], ["Ga", 1.0, 0.3333, 0.1647], ["N", 0.0, 0.5, 0.1782], ["N", 0.1667, 0.8333, 0.1782], ["N", 0.0, 0.0, 0.1782], ["N", 0.1667, 0.3333, 0.1782], ["N", 0.3333, 0.6667, 0.1782], ["N", 0.3333, 0.1667, 0.1782], ["N", 0.5, 0.5, 0.1782], ["N", 0.6667, 0.8333, 0.1782], ["N", 0.5, 0.0, 0.1782], ["N", 0.6667, 0.3333, 0.1782], ["N", 0.8333, 0.6667, 0.1782], ["N", 0.8333, 0.1667, 0.1782], ["Ga", 0.0, 0.5, 0.2196], ["Ga", 0.1667, 0.8333, 0.2196], ["Ga", 0.0, 0.0, 0.2196], ["Ga", 0.1667, 0.3333, 0.2196], ["Ga", 0.3333, 0.6667, 0.2196], ["Ga", 0.3333, 0.1667, 0.2196], ["Ga", 0.5, 0.5, 0.2196], ["Ga", 0.6667, 0.8333, 0.2196], ["Ga", 0.5, 0.0, 0.2196], ["Ga", 0.6667, 0.3333, 0.2196], ["Ga", 0.8333, 0.6667, 0.2196], ["Ga", 0.8333, 0.1667, 0.2196], ["N", 0.1667, 0.6667, 0.2331], ["N", 0.3333, 1.0, 0.2331], ["N", 0.1667, 0.1667, 0.2331], ["N", 0.3333, 0.5, 0.2331], ["N", 0.5, 0.8333, 0.2331], ["N", 0.5, 0.3333, 0.2331], ["N", 0.6667, 0.6667, 0.2331], ["N", 0.8333, 1.0, 0.2331], ["N", 0.6667, 0.1667, 0.2331], ["N", 0.8333, 0.5, 0.2331], ["N", 0.0, 0.8333, 0.2331], ["N", 1.0, 0.3333, 0.2331], ["H", 0.3333, 1.0, 0.2547], ["H", 0.1667, 0.1667, 0.2547], ["H", 0.3333, 0.5, 0.2547], ["H", 0.5, 0.8333, 0.2547], ["H", 0.6667, 0.6667, 0.2547], ["H", 0.6667, 0.1667, 0.2547], ["H", 0.8333, 0.5, 0.2547], ["H", 0.0, 0.8333, 0.2547], ["H", 1.0, 0.3333, 0.2547], ["O", 0.4869, 0.549, 0.9646], ["O", 0.7992, 0.1196, 0.7635], ["O", 0.8066, 0.2861, 0.7307], ["O", 0.8337, 0.1014, 0.7145], ["B", 0.7108, 0.8952, 0.8601], ["O", 0.2832, 0.1105, 0.6646], ["B", 0.2442, 0.8255, 0.686], ["O", 0.8142, 0.3106, 0.9215], ["O", 0.6438, 0.8623, 0.8854], ["O", 0.5107, 0.5635, 0.6294], ["O", 0.8378, 0.6953, 0.9629], ["O", 0.7424, 0.8015, 0.8491], ["B", 0.2431, 0.8894, 0.8516], ["B", 0.6948, 0.4465, 0.9403], ["O", 0.9965, 0.6362, 0.801], ["B", 0.3507, 0.9152, 0.6419], ["O", 0.4754, 0.0042, 0.63], ["B", 0.108, 0.705, 0.8187], ["O", 0.4643, 0.9087, 0.8986], ["O", 0.1473, 0.2766, 0.7598], ["O", 0.005, 0.775, 0.9249], ["O", 0.3251, 0.17, 0.9605], ["O", 0.4866, 0.5489, 0.9148], ["O", 0.7871, 0.93, 0.7889], ["B", 0.8844, 0.6759, 0.938], ["O", 0.528, 0.1693, 0.76], ["O", 0.9682, 0.4324, 0.9617], ["B", 0.8564, 0.3002, 0.8955], ["O", 0.1799, 0.3938, 0.8641], ["O", 0.995, 0.5151, 0.635], ["B", 0.8128, 0.1674, 0.7365], ["B", 0.8486, 0.3645, 0.9478], ["O", 0.0435, 0.0534, 0.9623], ["O", 0.579, 0.195, 0.7106], ["Nb", 0.7882, 0.4903, 0.6565], ["B", 0.5965, 0.9291, 0.9029], ["O", 0.3429, 0.2611, 0.6259], ["O", 0.1157, 0.4294, 0.6649], ["O", 0.107, 0.084, 0.8617], ["O", 0.2325, 0.9768, 0.9314], ["O", 0.1973, 0.7112, 0.7031], ["O", 0.8268, 0.8809, 0.7148], ["O", 0.562, 0.4146, 0.9403], ["O", 0.9523, 0.2409, 0.8472], ["O", 0.7649, 0.1922, 0.8783], ["B", 0.2887, 0.2266, 0.6521], ["B", 0.1191, 0.5164, 0.6435], ["O", 0.9068, 0.7342, 0.6714], ["O", 0.801, 0.5485, 0.9246], ["B", 0.1344, 0.1481, 0.7611], ["O", 0.3973, 0.6365, 0.8268], ["O", 0.2604, 0.5831, 0.9613], ["O", 0.7923, 0.592, 0.7765], ["O", 0.7484, 0.0187, 0.8463], ["B", 0.1255, 0.8457, 0.9404], ["Nb", 0.1649, 0.19, 0.9381], ["B", 0.488, 0.1332, 0.7326], ["O", 0.1576, 0.8831, 0.6854], ["O", 0.8459, 0.661, 0.6274], ["O", 0.2136, 0.4074, 0.9233], ["O", 0.2513, 0.8116, 0.8731], ["B", 0.9159, 0.7839, 0.6436], ["B", 0.3401, 0.0556, 0.9507], ["O", 0.6409, 0.472, 0.7392], ["O", 0.4081, 0.7811, 0.7278], ["B", 0.515, 0.5099, 0.94], ["B", 0.5191, 0.4198, 0.7543], ["B", 0.1071, 0.0775, 0.833], ["B", 0.77, 0.5731, 0.7483], ["B", 0.0412, 0.345, 0.8652], ["O", 0.0702, 0.0254, 0.6925], ["O", 0.6779, 0.8788, 0.9616], ["O", 0.2035, 0.6628, 0.8224], ["B", 0.3396, 0.1031, 0.8245], ["O", 0.2144, 0.4849, 0.796], ["O", 0.2206, 0.8544, 0.6296], ["O", 0.0365, 0.1107, 0.9075], ["O", 0.632, 0.5054, 0.6641], ["O", 0.1412, 0.7893, 0.9643], ["B", 0.4887, 0.2226, 0.782], ["O", 0.8015, 0.1337, 0.963], ["O", 0.338, 0.0268, 0.8478], ["O", 0.2403, 0.5889, 0.629], ["O", 0.6756, 0.0136, 0.9236], ["O", 0.1339, 0.8244, 0.8325], ["O", 0.4587, 0.5098, 0.8577], ["B", 0.1749, 0.0167, 0.6799], ["B", 0.6655, 0.8396, 0.6589], ["B", 0.4862, 0.7781, 0.7505], ["O", 0.2125, 0.5477, 0.732], ["O", 0.4377, 0.0304, 0.9612], ["O", 0.7254, 0.3662, 0.9596], ["B", 0.1465, 0.332, 0.6539], ["O", 0.0136, 0.0363, 0.77], ["O", 0.9712, 0.9141, 0.6335], ["B", 0.1428, 0.1425, 0.8874], ["O", 0.865, 0.6566, 0.7287], ["O", 0.2714, 0.2284, 0.8996], ["O", 0.2402, 0.3023, 0.6666], ["O", 0.4521, 0.1521, 0.8072], ["B", 0.9303, 0.0018, 0.7932], ["O", 0.109, 0.8929, 0.7383], ["O", 0.4165, 0.4389, 0.7436], ["O", 0.0821, 0.2653, 0.6292], ["O", 0.2287, 0.1214, 0.8179], ["O", 0.6166, 0.7069, 0.6694], ["O", 0.7764, 0.3866, 0.6889], ["O", 0.7071, 0.3581, 0.6297], ["B", 0.7913, 0.9739, 0.7026], ["Nb", 0.3423, 0.5032, 0.8881], ["B", 0.7204, 0.2889, 0.7105], ["O", 0.4948, 0.3484, 0.7795], ["B", 0.27, 0.5932, 0.8148], ["O", 0.3566, 0.8745, 0.6695], ["B", 0.7204, 0.0066, 0.9501], ["O", 0.6007, 0.6192, 0.8178], ["O", 0.6082, 0.8993, 0.7552], ["O", 0.1763, 0.3332, 0.9668], ["B", 0.2754, 0.6809, 0.7206], ["B", 0.819, 0.1508, 0.8566], ["O", 0.8484, 0.7129, 0.8197], ["O", 0.2431, 0.1323, 0.7515], ["Nb", 0.9658, 0.8317, 0.7094], ["O", 0.9816, 0.0254, 0.8199], ["B", 0.5809, 0.5907, 0.6536], ["B", 0.7301, 0.9784, 0.7694], ["Nb", 0.2782, 0.4731, 0.7593], ["B", 0.7303, 0.7133, 0.828], ["B", 0.2331, 0.015, 0.7395], ["B", 0.3537, 0.8003, 0.8862], ["O", 0.6735, 0.8737, 0.6316], ["O", 0.9894, 0.3909, 0.8865], ["O", 0.3522, 0.0299, 0.7269], ["O", 0.437, 0.6631, 0.7667], ["B", 0.4838, 0.5853, 0.8333], ["O", 0.7188, 0.9468, 0.6784], ["B", 0.2204, 0.4579, 0.9506], ["B", 0.8798, 0.6489, 0.7988], ["O", 0.3386, 0.667, 0.8877]]}, "structure_after_r2scan": {"lattice_angstrom": [[9.567, 5.524, 0.0], [-9.567, 5.524, 0.0], [0.0, 0.0, 47.312]], "sites_fractional": [["Ga", 0.002, 0.5066, 0.5934], ["Ga", 0.1768, 0.8392, 0.5928], ["Ga", 0.9985, 0.9897, 0.5951], ["Ga", 0.1644, 0.3257, 0.594], ["Ga", 0.323, 0.6567, 0.5938], ["Ga", 0.3366, 0.1739, 0.5922], ["Ga", 0.4984, 0.4976, 0.5944], ["Ga", 0.6616, 0.8292, 0.5944], ["Ga", 0.4981, 0.9983, 0.5923], ["Ga", 0.6705, 0.3337, 0.5913], ["Ga", 0.8366, 0.6685, 0.5888], ["Ga", 0.8378, 0.1657, 0.5881], ["N", 0.1654, 0.6683, 0.5785], ["N", 0.3376, 0.0091, 0.5783], ["N", 0.1603, 0.1584, 0.5797], ["N", 0.3304, 0.4932, 0.58], ["N", 0.4934, 0.8263, 0.5805], ["N", 0.5077, 0.3381, 0.5789], ["N", 0.6677, 0.668, 0.5792], ["N", 0.8351, 0.997, 0.5801], ["N", 0.6691, 0.1648, 0.5797], ["N", 0.8359, 0.4999, 0.5784], ["N", 0.007, 0.8333, 0.5785], ["N", 0.0004, 0.3376, 0.5796], ["Ga", 0.1666, 0.6673, 0.538], ["Ga", 0.3332, 0.0014, 0.5379], ["Ga", 0.1652, 0.165, 0.5387], ["Ga", 0.333, 0.4991, 0.5388], ["Ga", 0.4985, 0.8314, 0.5389], ["Ga", 0.5008, 0.3346, 0.538], ["Ga", 0.6658, 0.6667, 0.5382], ["Ga", 0.8341, 0.998, 0.5383], ["Ga", 0.6659, 0.1661, 0.5377], ["Ga", 0.8345, 0.5, 0.5375], ["Ga", 0.0024, 0.8345, 0.5379], ["Ga", 0.0017, 0.3357, 0.538], ["N", 0.0, 0.5, 0.5246], ["N", 0.1667, 0.8333, 0.5246], ["N", 0.0, 0.0, 0.5246], ["N", 0.1667, 0.3333, 0.5246], ["N", 0.3333, 0.6667, 0.5246], ["N", 0.3333, 0.1667, 0.5246], ["N", 0.5, 0.5, 0.5246], ["N", 0.6667, 0.8333, 0.5246], ["N", 0.5, 0.0, 0.5246], ["N", 0.6667, 0.3333, 0.5246], ["N", 0.8333, 0.6667, 0.5246], ["N", 0.8333, 0.1667, 0.5246], ["Ga", 0.0, 0.5, 0.4832], ["Ga", 0.1667, 0.8333, 0.4832], ["Ga", 0.0, 0.0, 0.4832], ["Ga", 0.1667, 0.3333, 0.4832], ["Ga", 0.3333, 0.6667, 0.4832], ["Ga", 0.3333, 0.1667, 0.4832], ["Ga", 0.5, 0.5, 0.4832], ["Ga", 0.6667, 0.8333, 0.4832], ["Ga", 0.5, 0.0, 0.4832], ["Ga", 0.6667, 0.3333, 0.4832], ["Ga", 0.8333, 0.6667, 0.4832], ["Ga", 0.8333, 0.1667, 0.4832], ["N", 0.1667, 0.6667, 0.4697], ["N", 0.3333, 1.0, 0.4697], ["N", 0.1667, 0.1667, 0.4697], ["N", 0.3333, 0.5, 0.4697], ["N", 0.5, 0.8333, 0.4697], ["N", 0.5, 0.3333, 0.4697], ["N", 0.6667, 0.6667, 0.4697], ["N", 0.8333, 1.0, 0.4697], ["N", 0.6667, 0.1667, 0.4697], ["N", 0.8333, 0.5, 0.4697], ["N", 0.0, 0.8333, 0.4697], ["N", 1.0, 0.3333, 0.4697], ["Ga", 0.1667, 0.6667, 0.4284], ["Ga", 0.3333, 1.0, 0.4284], ["Ga", 0.1667, 0.1667, 0.4284], ["Ga", 0.3333, 0.5, 0.4284], ["Ga", 0.5, 0.8333, 0.4284], ["Ga", 0.5, 0.3333, 0.4284], ["Ga", 0.6667, 0.6667, 0.4284], ["Ga", 0.8333, 1.0, 0.4284], ["Ga", 0.6667, 0.1667, 0.4284], ["Ga", 0.8333, 0.5, 0.4284], ["Ga", 0.0, 0.8333, 0.4284], ["Ga", 1.0, 0.3333, 0.4284], ["N", 0.0, 0.5, 0.4148], ["N", 0.1667, 0.8333, 0.4148], ["N", 0.0, 0.0, 0.4148], ["N", 0.1667, 0.3333, 0.4148], ["N", 0.3333, 0.6667, 0.4148], ["N", 0.3333, 0.1667, 0.4148], ["N", 0.5, 0.5, 0.4148], ["N", 0.6667, 0.8333, 0.4148], ["N", 0.5, 0.0, 0.4148], ["N", 0.6667, 0.3333, 0.4148], ["N", 0.8333, 0.6667, 0.4148], ["N", 0.8333, 0.1667, 0.4148], ["Ga", 0.0, 0.5, 0.3735], ["Ga", 0.1667, 0.8333, 0.3735], ["Ga", 0.0, 0.0, 0.3735], ["Ga", 0.1667, 0.3333, 0.3735], ["Ga", 0.3333, 0.6667, 0.3735], ["Ga", 0.3333, 0.1667, 0.3735], ["Ga", 0.5, 0.5, 0.3735], ["Ga", 0.6667, 0.8333, 0.3735], ["Ga", 0.5, 0.0, 0.3735], ["Ga", 0.6667, 0.3333, 0.3735], ["Ga", 0.8333, 0.6667, 0.3735], ["Ga", 0.8333, 0.1667, 0.3735], ["N", 0.1667, 0.6667, 0.3599], ["N", 0.3333, 1.0, 0.3599], ["N", 0.1667, 0.1667, 0.3599], ["N", 0.3333, 0.5, 0.3599], ["N", 0.5, 0.8333, 0.3599], ["N", 0.5, 0.3333, 0.3599], ["N", 0.6667, 0.6667, 0.3599], ["N", 0.8333, 1.0, 0.3599], ["N", 0.6667, 0.1667, 0.3599], ["N", 0.8333, 0.5, 0.3599], ["N", 0.0, 0.8333, 0.3599], ["N", 1.0, 0.3333, 0.3599], ["H", 0.3333, 1.0, 0.3384], ["H", 0.1667, 0.1667, 0.3384], ["H", 0.3333, 0.5, 0.3384], ["H", 0.5, 0.8333, 0.3384], ["H", 0.6667, 0.6667, 0.3384], ["H", 0.6667, 0.1667, 0.3384], ["H", 0.8333, 0.5, 0.3384], ["H", 0.0, 0.8333, 0.3384], ["H", 1.0, 0.3333, 0.3384], ["Ga", 0.9988, 0.4972, 0.9987], ["Ga", 0.1633, 0.8271, 0.0022], ["Ga", 0.0022, 0.0028, 0.0002], ["Ga", 0.1652, 0.3335, 0.005], ["Ga", 0.3256, 0.6561, 0.998], ["Ga", 0.3336, 0.1675, 0.0018], ["Ga", 0.5021, 0.5074, 0.0021], ["Ga", 0.6649, 0.8362, 0.9987], ["Ga", 0.4916, 0.0002, 0.998], ["Ga", 0.6714, 0.3362, 0.0001], ["Ga", 0.8352, 0.6731, 0.0005], ["Ga", 0.832, 0.1622, 0.0006], ["N", 0.1637, 0.6595, 0.014], ["N", 0.3286, 0.999, 0.0145], ["N", 0.1687, 0.1674, 0.0148], ["N", 0.333, 0.4996, 0.0156], ["N", 0.4914, 0.8309, 0.0112], ["N", 0.5036, 0.3368, 0.0122], ["N", 0.6698, 0.6737, 0.0143], ["N", 0.8355, 0.9988, 0.0142], ["N", 0.6627, 0.1653, 0.0125], ["N", 0.8348, 0.5036, 0.0131], ["N", 0.0011, 0.8375, 0.0141], ["N", 0.9959, 0.3306, 0.0144], ["Ga", 0.1665, 0.6648, 0.0547], ["Ga", 0.333, 0.9994, 0.0552], ["Ga", 0.1664, 0.1658, 0.0557], ["Ga", 0.3338, 0.5013, 0.0559], ["Ga", 0.4982, 0.8326, 0.0534], ["Ga", 0.501, 0.3342, 0.0547], ["Ga", 0.6681, 0.669, 0.055], ["Ga", 0.8337, 0.9994, 0.0548], ["Ga", 0.6656, 0.1659, 0.0543], ["Ga", 0.8343, 0.5011, 0.0545], ["Ga", 1.0, 0.8342, 0.055], ["Ga", 0.9985, 0.3332, 0.0553], ["N", 0.0, 0.5, 0.0684], ["N", 0.1667, 0.8333, 0.0684], ["N", 0.0, 0.0, 0.0684], ["N", 0.1667, 0.3333, 0.0684], ["N", 0.3333, 0.6667, 0.0684], ["N", 0.3333, 0.1667, 0.0684], ["N", 0.5, 0.5, 0.0684], ["N", 0.6667, 0.8333, 0.0684], ["N", 0.5, 0.0, 0.0684], ["N", 0.6667, 0.3333, 0.0684], ["N", 0.8333, 0.6667, 0.0684], ["N", 0.8333, 0.1667, 0.0684], ["Ga", 0.0, 0.5, 0.1098], ["Ga", 0.1667, 0.8333, 0.1098], ["Ga", 0.0, 0.0, 0.1098], ["Ga", 0.1667, 0.3333, 0.1098], ["Ga", 0.3333, 0.6667, 0.1098], ["Ga", 0.3333, 0.1667, 0.1098], ["Ga", 0.5, 0.5, 0.1098], ["Ga", 0.6667, 0.8333, 0.1098], ["Ga", 0.5, 0.0, 0.1098], ["Ga", 0.6667, 0.3333, 0.1098], ["Ga", 0.8333, 0.6667, 0.1098], ["Ga", 0.8333, 0.1667, 0.1098], ["N", 0.1667, 0.6667, 0.1233], ["N", 0.3333, 1.0, 0.1233], ["N", 0.1667, 0.1667, 0.1233], ["N", 0.3333, 0.5, 0.1233], ["N", 0.5, 0.8333, 0.1233], ["N", 0.5, 0.3333, 0.1233], ["N", 0.6667, 0.6667, 0.1233], ["N", 0.8333, 1.0, 0.1233], ["N", 0.6667, 0.1667, 0.1233], ["N", 0.8333, 0.5, 0.1233], ["N", 0.0, 0.8333, 0.1233], ["N", 1.0, 0.3333, 0.1233], ["Ga", 0.1667, 0.6667, 0.1647], ["Ga", 0.3333, 1.0, 0.1647], ["Ga", 0.1667, 0.1667, 0.1647], ["Ga", 0.3333, 0.5, 0.1647], ["Ga", 0.5, 0.8333, 0.1647], ["Ga", 0.5, 0.3333, 0.1647], ["Ga", 0.6667, 0.6667, 0.1647], ["Ga", 0.8333, 1.0, 0.1647], ["Ga", 0.6667, 0.1667, 0.1647], ["Ga", 0.8333, 0.5, 0.1647], ["Ga", 0.0, 0.8333, 0.1647], ["Ga", 1.0, 0.3333, 0.1647], ["N", 0.0, 0.5, 0.1782], ["N", 0.1667, 0.8333, 0.1782], ["N", 0.0, 0.0, 0.1782], ["N", 0.1667, 0.3333, 0.1782], ["N", 0.3333, 0.6667, 0.1782], ["N", 0.3333, 0.1667, 0.1782], ["N", 0.5, 0.5, 0.1782], ["N", 0.6667, 0.8333, 0.1782], ["N", 0.5, 0.0, 0.1782], ["N", 0.6667, 0.3333, 0.1782], ["N", 0.8333, 0.6667, 0.1782], ["N", 0.8333, 0.1667, 0.1782], ["Ga", 0.0, 0.5, 0.2196], ["Ga", 0.1667, 0.8333, 0.2196], ["Ga", 0.0, 0.0, 0.2196], ["Ga", 0.1667, 0.3333, 0.2196], ["Ga", 0.3333, 0.6667, 0.2196], ["Ga", 0.3333, 0.1667, 0.2196], ["Ga", 0.5, 0.5, 0.2196], ["Ga", 0.6667, 0.8333, 0.2196], ["Ga", 0.5, 0.0, 0.2196], ["Ga", 0.6667, 0.3333, 0.2196], ["Ga", 0.8333, 0.6667, 0.2196], ["Ga", 0.8333, 0.1667, 0.2196], ["N", 0.1667, 0.6667, 0.2331], ["N", 0.3333, 1.0, 0.2331], ["N", 0.1667, 0.1667, 0.2331], ["N", 0.3333, 0.5, 0.2331], ["N", 0.5, 0.8333, 0.2331], ["N", 0.5, 0.3333, 0.2331], ["N", 0.6667, 0.6667, 0.2331], ["N", 0.8333, 1.0, 0.2331], ["N", 0.6667, 0.1667, 0.2331], ["N", 0.8333, 0.5, 0.2331], ["N", 0.0, 0.8333, 0.2331], ["N", 1.0, 0.3333, 0.2331], ["H", 0.3333, 1.0, 0.2547], ["H", 0.1667, 0.1667, 0.2547], ["H", 0.3333, 0.5, 0.2547], ["H", 0.5, 0.8333, 0.2547], ["H", 0.6667, 0.6667, 0.2547], ["H", 0.6667, 0.1667, 0.2547], ["H", 0.8333, 0.5, 0.2547], ["H", 0.0, 0.8333, 0.2547], ["H", 1.0, 0.3333, 0.2547], ["O", 0.4979, 0.5732, 0.9669], ["O", 0.8597, 0.1604, 0.7626], ["O", 0.831, 0.3148, 0.7317], ["O", 0.8314, 0.1227, 0.7125], ["B", 0.746, 0.9173, 0.8559], ["O", 0.2995, 0.1276, 0.6632], ["B", 0.2664, 0.8525, 0.6889], ["O", 0.8147, 0.3118, 0.9211], ["O", 0.6626, 0.8782, 0.8791], ["O", 0.5218, 0.5725, 0.6297], ["O", 0.8308, 0.6939, 0.9625], ["O", 0.7773, 0.8242, 0.8445], ["B", 0.2864, 0.9186, 0.8568], ["B", 0.6902, 0.4481, 0.9409], ["O", 0.0403, 0.6426, 0.8105], ["B", 0.3567, 0.9201, 0.6421], ["O", 0.4803, 0.0079, 0.6297], ["B", 0.1495, 0.7233, 0.8278], ["O", 0.5164, 0.942, 0.9032], ["O", 0.2057, 0.3395, 0.7612], ["O", 0.0034, 0.7698, 0.9252], ["O", 0.3268, 0.1587, 0.9611], ["O", 0.5367, 0.6053, 0.9178], ["O", 0.844, 0.9721, 0.7897], ["B", 0.8805, 0.6735, 0.9379], ["O", 0.5559, 0.187, 0.7577], ["O", 0.964, 0.4369, 0.9616], ["B", 0.8793, 0.3022, 0.8979], ["O", 0.2244, 0.424, 0.8699], ["O", 0.0034, 0.5227, 0.6345], ["B", 0.8414, 0.1977, 0.7361], ["B", 0.8457, 0.3665, 0.9474], ["O", 0.0471, 0.0502, 0.9614], ["O", 0.6081, 0.2258, 0.7087], ["Nb", 0.8028, 0.4999, 0.6553], ["B", 0.6432, 0.9475, 0.9013], ["O", 0.3499, 0.2748, 0.6245], ["O", 0.1258, 0.4422, 0.6654], ["O", 0.1743, 0.1012, 0.8623], ["O", 0.2352, 0.9602, 0.9328], ["O", 0.2347, 0.7574, 0.7099], ["O", 0.849, 0.9141, 0.7157], ["O", 0.5624, 0.4313, 0.9431], ["O", 0.0041, 0.2642, 0.8512], ["O", 0.7991, 0.2073, 0.8774], ["B", 0.3022, 0.2435, 0.6512], ["B", 0.1289, 0.5271, 0.6435], ["O", 0.9218, 0.7575, 0.6721], ["O", 0.7972, 0.5456, 0.9247], ["B", 0.1868, 0.2084, 0.7616], ["O", 0.4369, 0.6496, 0.8402], ["O", 0.2661, 0.5864, 0.9614], ["O", 0.8736, 0.5998, 0.7762], ["O", 0.8004, 0.0473, 0.8441], ["B", 0.1227, 0.834, 0.9413], ["Nb", 0.1763, 0.1894, 0.9387], ["B", 0.5146, 0.1614, 0.7302], ["O", 0.1749, 0.9039, 0.6861], ["O", 0.8618, 0.6723, 0.628], ["O", 0.2731, 0.4312, 0.9239], ["O", 0.2928, 0.8611, 0.8816], ["B", 0.9286, 0.7977, 0.6441], ["B", 0.3427, 0.0442, 0.9513], ["O", 0.683, 0.502, 0.7443], ["O", 0.4484, 0.84, 0.7348], ["B", 0.5366, 0.543, 0.9425], ["B", 0.5683, 0.459, 0.7614], ["B", 0.1601, 0.0901, 0.8337], ["B", 0.819, 0.5972, 0.7504], ["B", 0.0834, 0.3581, 0.8718], ["O", 0.0795, 0.0427, 0.6879], ["O", 0.6742, 0.8866, 0.962], ["O", 0.2537, 0.6925, 0.8333], ["B", 0.3897, 0.1125, 0.8239], ["O", 0.2676, 0.5194, 0.8051], ["O", 0.2258, 0.8579, 0.6301], ["O", 0.0684, 0.1331, 0.9047], ["O", 0.6489, 0.5188, 0.6637], ["O", 0.129, 0.7747, 0.9656], ["B", 0.5283, 0.2367, 0.7817], ["O", 0.8156, 0.1407, 0.9625], ["O", 0.393, 0.0422, 0.8475], ["O", 0.2505, 0.6005, 0.6294], ["O", 0.7456, 0.0162, 0.9202], ["O", 0.169, 0.8443, 0.8397], ["O", 0.5058, 0.5161, 0.8649], ["B", 0.188, 0.0332, 0.6778], ["B", 0.6821, 0.8539, 0.6581], ["B", 0.524, 0.8372, 0.7581], ["O", 0.2652, 0.6021, 0.7384], ["O", 0.4429, 0.0221, 0.9614], ["O", 0.7181, 0.3619, 0.959], ["B", 0.1592, 0.3469, 0.6541], ["O", 0.0736, 0.1013, 0.7734], ["O", 0.9801, 0.9251, 0.6327], ["B", 0.1833, 0.1454, 0.889], ["O", 0.8977, 0.6897, 0.7298], ["O", 0.2981, 0.2003, 0.9061], ["O", 0.2572, 0.3208, 0.6661], ["O", 0.4996, 0.1599, 0.8059], ["B", 0.9857, 0.042, 0.7953], ["O", 0.1328, 0.9476, 0.7372], ["O", 0.4873, 0.5176, 0.757], ["O", 0.0933, 0.28, 0.6296], ["O", 0.2767, 0.1275, 0.8172], ["O", 0.6349, 0.7217, 0.6688], ["O", 0.8104, 0.4165, 0.6892], ["O", 0.7146, 0.3623, 0.6299], ["B", 0.8055, 0.9975, 0.7019], ["Nb", 0.3899, 0.5519, 0.891], ["B", 0.7497, 0.3177, 0.7103], ["O", 0.5328, 0.3621, 0.7824], ["B", 0.3166, 0.6196, 0.8255], ["O", 0.3672, 0.8853, 0.67], ["B", 0.7438, 0.0135, 0.9494], ["O", 0.6234, 0.6149, 0.8213], ["O", 0.6558, 0.9467, 0.7601], ["O", 0.1836, 0.337, 0.9653], ["B", 0.3184, 0.7343, 0.7274], ["B", 0.8656, 0.1731, 0.8571], ["O", 0.873, 0.7139, 0.8186], ["O", 0.2856, 0.1871, 0.7485], ["Nb", 0.9844, 0.8611, 0.7094], ["O", 0.0323, 0.0423, 0.8219], ["B", 0.596, 0.6029, 0.6534], ["B", 0.7861, 0.0232, 0.7711], ["Nb", 0.3308, 0.5329, 0.7673], ["B", 0.7583, 0.7188, 0.8274], ["B", 0.2624, 0.0634, 0.7371], ["B", 0.3931, 0.8399, 0.8931], ["O", 0.6828, 0.8852, 0.6307], ["O", 0.0213, 0.3828, 0.8945], ["O", 0.3762, 0.0678, 0.7241], ["O", 0.4637, 0.7313, 0.7768], ["B", 0.5228, 0.5899, 0.841], ["O", 0.7391, 0.9634, 0.6768], ["B", 0.2469, 0.4683, 0.9503], ["B", 0.9268, 0.6531, 0.8018], ["O", 0.3624, 0.7022, 0.8949]]}, "definitions": "The barrier for holes is the channel's valence edge less the insulator's, and that for electrons is the insulator's conduction edge less the channel's. By our own rule, the glass's valence edge passes over one filled level for every 20 anions, which in oxides usually puts it 0.2 to 0.7 eV under the highest, and with nitrogen can put it further. Its conduction edge passes over up to as many empty levels that are spread over fewer than ten atoms.", "run_times": ["r²SCAN and HSE06 on the channel's crystal (4 atoms): 11 s on 16 vCPUs (Intel Xeon).", "melt, quench and vibrations of the glass with PET-MAD, 6 runs (130 atoms): 2,353 to 3,696 s each on 4 vCPUs (AMD EPYC).", "r²SCAN relaxation of the glass in the DFT code, 6 runs (130 atoms): 389 to 1,082 s each on 16 vCPUs (AMD EPYC, Intel Xeon).", "levels of the glass in the DFT code, once with HSE06 and twice with dielectric-dependent PBE0, 6 runs (130 atoms): 243 to 851 s each on 16 vCPUs (AMD EPYC, Intel Xeon).", "melt and quench of the insulator on the channel with PET-MAD, 10 runs (307 atoms): 897 to 2,189 s each on 16 vCPUs (AMD EPYC, Intel Xeon).", "r²SCAN relaxation of the stack in the DFT code, 10 runs (397 atoms): 556 to 1,227 s each on 16 vCPUs (AMD EPYC, Intel Xeon)."]}